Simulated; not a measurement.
{"title": "On α-AlF₃(01-12) with one added AlF₃ unit, one Al atom takes 1 acnac in exchange for the surface's halide", "sort": "ligand exchange", "process": "A model of a step in thermal atomic layer etching. Materials and reagents are varied systematically, so this pair needn't be a known or workable etch.", "surface": "α-AlF₃(01-12) with one added AlF₃ unit. The reacting atom is the added Al. It starts with 5 F as neighbours, of which 1 F is terminal.", "notation": "Each energy is that of its equation's right side less the left, so it's negative where energy is released. What isn't in square brackets is a gas. acnac is 4-iminopent-2-en-2-olate.", "series": [{"series": "On fluorides and fluorinated surfaces, a metal atom takes 1 acnac in exchange for the surface's halide", "what_changes": "the surface", "here": "α-AlF₃(01-12) with one added AlF₃ unit"}, {"series": "On surfaces of AlF₃, a metal atom takes 1 acnac in exchange for the surface's halide", "what_changes": "the face or the site", "here": "α-AlF₃(01-12) with one added AlF₃ unit"}, {"series": "On α-AlF₃(01-12) with one added AlF₃ unit, one Al atom takes 1 of an anionic ligand in exchange for the surface's halide", "what_changes": "the ligand", "here": "acnac"}, {"series": "On α-AlF₃(01-12) with one added AlF₃ unit, one Al atom takes one acnac after another", "what_changes": "their number", "here": 1}], "method": {"slab": "The slab was cut from the crystal, at r²SCAN+rVV10's lattice, as a stoichiometric and nonpolar one whose ending the learned potential PET-MAD chose. Both its sides were relaxed in r²SCAN+rVV10 before its lowest atoms were held. One formula unit was then put on top, in the lowest place that the potential found, as a model of a rough surface. For this record DFT relaxed all but the 56 held atoms of the slab's 196 (Al₄₉F₁₄₇), in a periodic cell of 13.87 by 13.87 Å at 88° (1.92 nm²) that is 32.5 Å high.", "dft": "Plane-wave PAW DFT in our DFT code, with a cutoff of 570 eV (around which the plane waves fade out), the Γ point alone, Gaussian smearing of 0.02 eV and a dipole correction. Each gas is one molecule in a box, at the same cutoff. Structures were converged on r²SCAN+rVV10's own forces, to 0.03 eV/Å unless a doubt says otherwise, by our optimiser, in which a learned potential only chooses the next point. Each energy is then a single point with a search for lower electronic states, magnetic ones included. The values in HSE06-D3(BJ), rev-vdW-DF2, RPBE and ωB97M-V are such single points on r²SCAN+rVV10's structures, and not those methods' own minima or saddles. RPBE has no dispersion term, so can put a state that dispersion binds, as it does a large adsorbed molecule, far too high.", "search": "Each changed surface was searched with the potential PET-MAD-S 1.6, learned from r²SCAN without spin, with D3(BJ) added, in 288 to 480 relaxations from random starts, short hot dynamics, ligands placed anew and hops of anions. Only forms in which every ligand is whole and bonded to the reacting atom, and no other metal atom has moved by over 1.6 Å, were counted. Those counts include a deeper search, from new starts and with more moves of anions, for the surface without its Al atom and 3 F. The vacancy was also searched without the limit on moves, which gained 0.1 eV at most. More starts were then made from these states' forms and their relatives' (with other ligands, or more or fewer, on this slab or a like one), and most were first relaxed and ranked with a second learned potential. Such a start led DFT to the given form of [the surface with 1 acnac on its Al atom and 1 F fewer]. This record's counts and times leave out that ranking, and the starts that weren't kept. Molecules' shapes and spins were searched with the learned potential OrbMol-v2. DFT relaxed the lowest one or few of each, and its own lowest is given. A lower form may exist.", "crystal": "The bulk crystal is AlF₃ in the space group R-3c, relaxed in r²SCAN+rVV10, with a 5×5×5 mesh of k-points."}, "known_errors": ["This sort missed our check against the temperatures at which chlorosilanes and TiCl₄ begin to etch fluoride powders, which tests only an order. Over 17 cases, the energy of an atom's whole removal from one flat face in r²SCAN+rVV10 put 28 of 38 like pairs (74%) in the measured order, where the mark was 75% and chance gives 50%. Those cases rest on seven slabs, and no other ligand or sort of surface was tested.", "A search with twice the effort and another seed led DFT to a form of one of the changed surfaces over 0.1 eV lower in 11 of 46 repeated cases (by up to 1.33 eV). Those repeats were made without any deeper search. On halides, slabs with 1.5 to 2.1 times the atoms changed 12 cases' energies by 0.076 eV on average (2.1% of their mean size), and by at most 0.22. VASP, on the same structures and where it found the same total moments, changed 26 cases' energies by 0.035 eV on average (1.3% of their mean size), and by at most 0.18. A finer k-mesh changed 24 cases' energies by 0.007 eV on average (0.2% of their mean size), and by at most 0.08.", "With two or more ligands on the atom, one search alone can miss a far lower form. ", "Molecules and crystals passed our check of the changes between like cases, against measured or tabulated enthalpies, which include the vibrations that these energies lack. r²SCAN+rVV10's mean errors, with their shares of the enthalpies' mean size, were 0.17 eV (5%) for 19 sublimations of halides, 0.10 eV (9%) for 13 gaseous dimers and adducts, 0.31 eV (33%) for 9 gas reactions that each exchange two to four F for Cl (half of it from InF₃ alone) and 0.33 eV (35%) for 4 reactions that form gaseous acetylacetonates. In the first two groups its values mostly lie above the enthalpies. On r²SCAN+rVV10's structures the four shares were 4, 8, 50 and 52% in HSE06-D3(BJ); 11, 10, 39 and 46% in rev-vdW-DF2; 43, 42, 41 and 53% in RPBE; 4, 5, 35 and 24% in ωB97M-V.", "Energies are electronic ones, extrapolated to no smearing, with no zero-point, thermal or entropy terms and no spin–orbit coupling. They hold for this slab and coverage, and the slab's size wasn't varied for this case.", "These are differences between minima. No barrier was calculated, nor any decomposition of the ligands, and each gas is the one written molecule, though some would condense or form larger ones."], "values": [{"quantity": "energy to take up the last ligand from its acid", "definition": "[the starting surface] + Hacnac → [the surface with 1 acnac on its Al atom and 1 F fewer] + HF", "eV": {"r²SCAN+rVV10": -0.77, "HSE06-D3(BJ)": -0.76, "rev-vdW-DF2": -0.64, "RPBE": 0.5, "ωB97M-V": -1.0}, "agreement": "The 4 methods with dispersion agree on the sign, and span 0.36 eV, or 47% of r²SCAN+rVV10's value. RPBE, without dispersion, has the opposite sign to r²SCAN+rVV10."}, {"quantity": "energy for the atom to leave with its ligands", "definition": "[the surface with 1 acnac on its Al atom and 1 F fewer] → [the surface without its Al atom and 3 F] + AlF₂(acnac)", "eV": {"r²SCAN+rVV10": 3.2, "HSE06-D3(BJ)": 2.86, "rev-vdW-DF2": 2.54, "ωB97M-V": 3.24}}, {"quantity": "energy for the atom to leave as its plain halide", "definition": "[the starting surface] → [the surface without its Al atom and 3 F] + AlF₃", "eV": {"r²SCAN+rVV10": 3.51, "HSE06-D3(BJ)": 3.19, "rev-vdW-DF2": 2.85, "RPBE": 1.82, "ωB97M-V": 3.32}, "agreement": "The 4 methods with dispersion agree on the sign, and span 0.66 eV, or 19% of r²SCAN+rVV10's value. RPBE, without dispersion, has the same sign as r²SCAN+rVV10."}, {"quantity": "energy of the whole removal from this site", "definition": "[the starting surface] + Hacnac → [the surface without its Al atom and 3 F] + AlF₂(acnac) + HF", "eV": {"r²SCAN+rVV10": 2.43, "HSE06-D3(BJ)": 2.1, "rev-vdW-DF2": 1.91, "RPBE": 1.03, "ωB97M-V": 2.25}, "agreement": "The 4 methods with dispersion agree on the sign, and span 0.52 eV, or 21% of r²SCAN+rVV10's value. RPBE, without dispersion, has the same sign as r²SCAN+rVV10."}, {"quantity": "energy of the whole removal from the bulk crystal", "definition": "[one Al atom's share of the bulk crystal] + Hacnac → AlF₂(acnac) + HF", "eV": {"r²SCAN+rVV10": 2.35, "HSE06-D3(BJ)": 2.04, "rev-vdW-DF2": 1.89, "RPBE": 1.02, "ωB97M-V": 2.18}, "agreement": "The 4 methods with dispersion agree on the sign, and span 0.46 eV, or 20% of r²SCAN+rVV10's value. RPBE, without dispersion, has the same sign as r²SCAN+rVV10."}], "states": {"about": "All of these are r²SCAN+rVV10's, unless a key names another method. An atom's number is its place in the cell, and a bonded neighbour is any atom within about 1.3 times the sum of the covalent radii. A slab's gap and edges are those of the whole thin slab at its k-points, surface states and underside included, so they aren't the material's own. Where a molecule has no bound empty level, its LUMO is a state of its box. The dipole is the whole cell's, and is positive where its positive end is on top. Numbers differ from state to state. Positions are those of the reacting atom, its ligands and their bonded neighbours, or of the atoms around a vacancy, with the vacuum along +z.", "each": [{"state": "the starting surface", "formula": "Al₄₉F₁₄₇", "bonded_neighbours_Å": {"Al193": "F195 1.63, F181 1.83, F196 1.84, F194 1.84, F183 1.85"}, "bonds_that_tie_it_to_the_surface_Å": {"Al193": [1.83, 1.84, 1.84, 1.85]}, "bader_charges_e": {"Al193": 2.64}, "gap_eV": {"r²SCAN+rVV10": 6.67, "HSE06-D3(BJ)": 8.11}, "band_edges_from_the_vacuum_eV": {"r²SCAN+rVV10": {"highest_filled": -9.94, "lowest_empty": -3.27}, "HSE06-D3(BJ)": {"highest_filled": -11.13, "lowest_empty": -3.02}}, "dipole_e_Å": 0.18, "positions_Å": "F181 3.50 0.83 16.38; F183 1.04 3.36 16.57; Al193 2.30 2.06 16.99; F194 1.07 0.82 16.41; F195 2.34 2.02 18.61; F196 3.59 3.25 16.41"}, {"state": "the surface with 1 acnac on its Al atom and 1 F fewer", "formula": "Al₄₉C₅H₈NOF₁₄₆", "other_starts_relaxed_by_dft_lie_higher_by_eV": [0.27, 0.27, 0.56, 0.58], "bonded_neighbours_Å": {"Al192": "F194 1.64, F181 1.85, F195 1.86, F193 1.86, O196 1.93"}, "bonds_that_tie_it_to_the_surface_Å": {"Al192": [1.85, 1.86, 1.86]}, "ligands'_bonds_to_metal_atoms_Å": ["acnac: O196–Al45 1.86, O196–Al192 1.93, N202–Al44 1.96"], "rise_from_its_starting_place_Å": -0.12, "bader_charges_e": {"Al192": 2.63, "O196": -1.45, "N202": -1.44, "sum over the ligands": -0.77}, "gap_eV": {"r²SCAN+rVV10": 4.49, "HSE06-D3(BJ)": 5.51}, "band_edges_from_the_vacuum_eV": {"r²SCAN+rVV10": {"highest_filled": -7.49, "lowest_empty": -3.01}, "HSE06-D3(BJ)": {"highest_filled": -8.07, "lowest_empty": -2.56}}, "dipole_e_Å": 1.33, "positions_Å": "Al44 0.68 7.28 14.79; Al45 0.54 3.79 14.74; F181 3.48 0.96 16.34; Al192 2.27 2.26 16.87; F193 1.07 0.92 16.37; F194 2.26 2.23 18.51; F195 3.69 3.38 16.44; O196 0.96 3.64 16.54; C197 -0.01 4.06 17.45; C198 -0.96 3.00 17.89; C199 -0.04 5.33 17.86; C200 1.02 6.34 17.71; C201 1.85 6.53 18.94; N202 1.25 7.03 16.65; H203 -0.41 2.24 18.47; H204 -1.41 2.47 17.05; H205 -1.75 3.41 18.52; H206 -0.80 5.59 18.59; H207 1.20 6.74 19.79; H208 2.59 7.32 18.82; H209 2.36 5.58 19.17; H210 2.08 7.63 16.80"}, {"state": "Hacnac", "formula": "C₅H₉NO", "bonded_neighbours_Å": {"H1": "N8 1.02"}, "bader_charges_e": {"H1": 0.51, "O2": -1.21, "N8": -1.28}}, {"state": "HF", "formula": "HF", "bonded_neighbours_Å": {"H1": "F2 0.92"}, "bader_charges_e": {"H1": 0.72, "F2": -0.72}}, {"state": "the surface without its Al atom and 3 F", "formula": "Al₄₈F₁₄₄", "bonded_neighbours_Å": {"F180": "Al35 1.66", "F192": "Al45 1.66", "Al45": "F192 1.66, F173 1.84, F169 1.84, F182 1.85, F174 1.86, F168 1.90", "Al34": "F150 1.73, F173 1.76, F149 1.76, F148 1.76, F152 1.76", "Al47": "F146 1.73, F65 1.75, F169 1.76, F145 1.76, F175 1.76", "F182": "Al16 1.76, Al45 1.85", "Al16": "F101 1.73, F102 1.75, F100 1.76, F182 1.76, F103 1.76"}, "gap_eV": {"r²SCAN+rVV10": 6.76, "HSE06-D3(BJ)": 8.2}, "dipole_e_Å": 0.0, "positions_Å": "Al16 -2.95 3.88 14.53; Al34 3.98 3.88 14.53; Al45 0.55 3.86 14.92; Al47 0.38 0.41 14.53; F180 3.59 0.81 16.50; F182 -1.21 4.09 14.41; F192 0.24 4.27 16.49"}, {"state": "AlF₂(acnac)", "formula": "AlC₅H₈NOF₂", "bonded_neighbours_Å": {"Al1": "F3 1.65, F2 1.65, O4 1.78, N10 1.88"}, "bader_charges_e": {"Al1": 2.59, "F2": -0.89, "F3": -0.89, "O4": -1.36, "N10": -1.45}, "homo_lumo_gap_eV": {"r²SCAN+rVV10": 3.77, "HSE06-D3(BJ)": 4.58}, "positions_Å": "Al1 7.26 10.91 7.54; F2 6.04 11.88 8.07; F3 7.81 11.25 6.01; O4 8.60 10.83 8.71; C5 9.02 9.81 9.37; C6 10.17 10.07 10.28; C7 8.46 8.54 9.28; C8 7.36 8.21 8.45; C9 6.84 6.81 8.50; N10 6.77 9.10 7.67; H11 9.89 10.85 11.00; H12 10.50 9.18 10.81; H13 11.00 10.48 9.69; H14 8.88 7.75 9.88; H15 6.14 6.72 9.33; H16 6.32 6.55 7.58; H17 7.64 6.10 8.67; H18 6.00 8.70 7.14"}, {"state": "AlF₃", "formula": "AlF₃", "bonded_neighbours_Å": {"Al1": "F4 1.63, F3 1.63, F2 1.63"}, "bader_charges_e": {"Al1": 2.6, "F4": -0.87}}]}, "run_times": ["r²SCAN+rVV10 relaxation in our DFT code, with the learned potential PET-MAD choosing the steps, 8 runs (192 to 210 atoms): 95 to 383 s each on 16 vCPUs (AMD EPYC, AMD EPYC 9755, Intel Xeon).", "r²SCAN+rVV10 single point in our DFT code, with a search for lower electronic states, 8 runs (192 to 210 atoms): 101 to 567 s each on 16 vCPUs (AMD EPYC, AMD EPYC 9755, Intel Xeon).", "search for low forms with the learned potential PET-MAD and D3(BJ), 5 runs (192 to 210 atoms): 4,066 to 9,379 s each on 16 vCPUs (AMD EPYC).", "search for low forms with the learned potential PET-MAD and D3(BJ) (196 atoms): 4,768 s on 32 vCPUs (AMD EPYC).", "rev-vdW-DF2 single point in our DFT code, with a search for lower electronic states, 4 runs (192 to 210 atoms): 75 to 218 s each on 16 vCPUs (AMD EPYC, AMD EPYC 9755).", "RPBE single point in our DFT code, with a search for lower electronic states, 4 runs (192 to 210 atoms): 63 to 157 s each on 16 vCPUs (AMD EPYC, AMD EPYC 9755, Intel Xeon).", "HSE06-D3(BJ) single point in our DFT code, with a search for lower electronic states (196 atoms): 17 s on one H200.", "ωB97M-V single point in our DFT code, with a search for lower electronic states (196 atoms): 52 s on one H200.", "HSE06-D3(BJ) single point in our DFT code, with a search for lower electronic states (210 atoms): 25 s on one H100.", "ωB97M-V single point in our DFT code, with a search for lower electronic states (210 atoms): 62 s on one H100.", "search for a molecule's low forms with the learned potential OrbMol-v2, 4 runs (2 to 18 atoms): 16 to 68 s each on 8 vCPUs (AMD EPYC, Intel Xeon).", "r²SCAN+rVV10 relaxation of a molecule in our DFT code, with the learned potential OrbMol-v2 choosing the steps, 4 runs (2 to 18 atoms): 12 to 68 s each on 16 vCPUs (AMD EPYC, Intel Xeon).", "r²SCAN+rVV10 single point of a molecule in our DFT code, with a search for lower electronic states, 4 runs (2 to 18 atoms): 29 to 140 s each on 8 vCPUs (AMD EPYC, Intel Xeon).", "rev-vdW-DF2 single point of a molecule in our DFT code, with a search for lower electronic states, 4 runs (2 to 18 atoms): 18 to 318 s each on 8 vCPUs (AMD EPYC, Intel Xeon).", "RPBE single point of a molecule in our DFT code, with a search for lower electronic states, 4 runs (2 to 18 atoms): 9 to 197 s each on 8 vCPUs (AMD EPYC, Intel Xeon).", "HSE06-D3(BJ) single point of a molecule in our DFT code, with a search for lower electronic states (16 atoms): 19 s on one H200.", "ωB97M-V single point of a molecule in our DFT code, with a search for lower electronic states (16 atoms): 20 s on one H200.", "HSE06-D3(BJ) single point of a molecule in our DFT code, with a search for lower electronic states, 2 runs (2 to 4 atoms): 19 to 20 s each on 8 vCPUs (AMD EPYC).", "ωB97M-V single point of a molecule in our DFT code, with a search for lower electronic states, 2 runs (2 to 4 atoms): 63 to 66 s each on 8 vCPUs (AMD EPYC).", "HSE06-D3(BJ) single point in our DFT code, with a search for lower electronic states, 2 runs (192 atoms): 418 to 428 s each on 16 vCPUs (AMD EPYC).", "ωB97M-V single point in our DFT code, with a search for lower electronic states, 2 runs (192 atoms): 1,727 to 2,219 s each on 16 vCPUs (AMD EPYC).", "HSE06-D3(BJ) single point of a molecule in our DFT code, with a search for lower electronic states (18 atoms): 53 s on 16 vCPUs (Intel Xeon 6975P-C).", "ωB97M-V single point of a molecule in our DFT code, with a search for lower electronic states (18 atoms): 131 s on 16 vCPUs (AMD EPYC).", "r²SCAN+rVV10 single point of the bulk crystal in our DFT code, with a search for lower electronic states (8 atoms): 4 s on 16 vCPUs (AMD EPYC).", "rev-vdW-DF2 single point of the bulk crystal in our DFT code, with a search for lower electronic states (8 atoms): 4 s on 16 vCPUs (AMD EPYC).", "RPBE single point of the bulk crystal in our DFT code, with a search for lower electronic states (8 atoms): 3 s on 16 vCPUs (AMD EPYC).", "HSE06-D3(BJ) single point of the bulk crystal in our DFT code, with a search for lower electronic states (8 atoms): 42 s on 16 vCPUs (AMD EPYC).", "ωB97M-V single point of the bulk crystal in our DFT code, with a search for lower electronic states (8 atoms): 23 s on one H200."]}